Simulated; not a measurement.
{"formula": "AgCu2SbSe4", "space_group": "I-42m", "property": "quasiparticle band gap", "method": {"name": "G₀W₀ from HSE06 with the DFT code's correction for the incomplete basis, without phonons or spin–orbit coupling", "program": "The DFT code, with the basis correction from", "known_error": "In our tests on 40 compounds of Cu, G₀W₀ from HSE06 with the basis correction and the self-energy's diagonal alone missed 27 measured band gaps by 0.2 eV on average (by 5% in the median) and by 0.9 at worst, and was too wide in 20 and too narrow in 7. It lay from 0.15 eV above to 0.96 eV above the 13 measured optical gaps, which excitons can lower, and differed from them by 14% in the median. Spin–orbit coupling was included in 1 of those tests. So narrow a gap in HSE06 may give a larger error."}, "notes": ["Spin–orbit coupling on Sb can narrow the gap by tenths of an eV or more where its p or d states form a band edge, above all a degenerate one.", "The remaining notes are on the crystal's structure and ground state.", "r²SCAN puts Cu's and Ag's filled d levels too high, so such a compound's gap is typically 0.6 to 1.1 eV too narrow, and can close."], "caution": "Some of these results are doubtful; see the notes after them.", "values": {"band_gap_eV": 0.34, "gap_type": "direct", "valence_top_at": "Γ", "conduction_bottom_at": "Γ", "least_direct_gap_eV": 0.34, "numerical_error_eV": 0.25, "quasiparticle_weight_at_valence_top": 0.69, "quasiparticle_weight_at_conduction_bottom": 0.73, "gap_between_the_same_states_in_HSE06_eV": 0.28, "gap_between_the_same_states_with_bare_exchange_eV": 6.2, "band_gap_with_spin_orbit_eV": null}, "structure": {"cell": {"a": 5.849, "c": 11.297}, "sites": [["Ag", "2a", 0, 0, 0], ["Cu", "4d", 0, 0.5, 0.25], ["Sb", "2b", 0, 0, 0.5], ["Se", "8i", 0.245, 0.245, 0.3594]], "relaxed_in": "r²SCAN", "starting_structure": "a calculated one from the Alexandria database"}, "ground_state": {"method": "r²SCAN", "program": "dft", "energy_above_hull_meV_per_atom": 15, "band_gap_eV": 0.0, "band_gap_with_spin_orbit_eV": 0.0, "magnetic_order": "none"}, "notes_on_the_results": {"notes": ["On 64 k-points, with the screening and the empty bands cut off at 100 eV, G₀W₀'s gap is an unconverged 0.02 eV between the final edge states. Extrapolating the mesh, from 32 and 64 points, changes that by +0.05 eV. The DFT code's own correction for the incomplete basis, taken from two further runs on that finer mesh, one without it and one with it and with the program's own choice of bands and screening cutoff, changes it by +0.27 eV. The numerical error is about ±0.25 eV, mostly from the basis. The basis's share of that error isn't measured for this crystal, but is taken as 40% of the correction, and at least 0.25 eV.", "A gap as narrow as HSE06's screens too strongly, and one step of GW from it is unreliable.", "The compact d levels of Ag and Cu converge very slowly with the basis in GW, so where they form a band edge, the gap rests on the DFT code's correction for that basis, and may be off by a few tenths of an eV.", "The gap with spin–orbit coupling isn't given. The coupling's effect is taken from r²SCAN's band edges, and without a hybrid the crystal has hardly any gap.", "As is usual, this G₀W₀ takes only the self-energy's diagonal, and linearises the quasiparticle equation. The weights Z are from the runs without the basis correction.", "The DFT code gives the quasiparticle levels and their correction for the basis, and our own scripts extrapolate them in k-points and interpolate them onto a denser mesh of k-points."]}, "run_times": {"this_property": ["G₀W₀@HSE06 quasiparticle energies with their ground state, 2 runs (8 atoms, 507 bands, 100 eV screening cutoff): 36 s (32 k-points) and 64 s (4×4×4 k-mesh) on 16 vCPUs (AMD EPYC).", "r²SCAN single point with band energies (8 atoms, 245 k-points, bands at 9 k-points): 13 s on 4 vCPUs (AMD EPYC).", "G₀W₀@HSE06 quasiparticle energies without the basis correction, with their ground state (8 atoms, 4×4×4 k-mesh, 507 bands, 100 eV screening cutoff): 9.9 min on 4 vCPUs (Intel Xeon).", "G₀W₀@HSE06 quasiparticle energies with the basis correction, with their ground state (8 atoms, 4×4×4 k-mesh, 333 bands, 100 eV screening cutoff): 6.9 min on 4 vCPUs (Intel Xeon).", "Together these used 95 vCPU-minutes."]}}